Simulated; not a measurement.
{"what": "Modifying a surface, as before an etch: added I, on bare Si(111), with adatoms and rest atoms (2×2)", "coverage": "8 I atoms in the cell, which is 5.2 per nm², or 2/3 for each (1×1) cell of the unreconstructed face", "series": "The coverage changes, through 2, 4, 6, 8, 12, 16 and 18 in the cell.", "method": "Plane-wave PAW DFT in our DFT code, with a smooth cutoff centred on 570 eV, a Γ-centred 3×3 mesh, a dipole correction, and Gaussian smearing of 0.02 eV, extrapolated to zero. Slabs and gases were relaxed in r²SCAN+rVV10. RPBE, rev-vdW-DF2 and HSE06 are single points on the r²SCAN+rVV10 structures and lattice, and of those only rev-vdW-DF2 has dispersion. The cell keeps the untreated lattice, so a modified layer can be strained. Energies have no zero-point, thermal or spin–orbit terms, and none is a barrier. Each slab's energy had a search for lower electronic states, spin-polarised ones included (a lighter one in HSE06). Each gas is the lowest of a few shapes, in each functional's own lowest spin, which needn't be the measured ground state.", "starting_surface": "H₁₂Si₇₅, over 153.5 Å². The slab was cut from the bulk crystal, with 3 bilayers, adatoms on T4 sites and an H-capped back. The lowest bilayer and its H are held. The (2×2) pattern is a model of the real face's larger 7×7 reconstruction.", "search": "Basin hopping with short anneals, on the learned potentials PET-MAD-XS and PET-MAD-S (1.6), which have no spin, tried 5,698 structures, with the added atoms on the surface, in its bonds and beneath it. From the lowest, 200 more were tried on another learned potential. The lowest structures at a neighbouring coverage (after a further search) and with other added elements were also tried here, first on a learned potential. The surface's own atoms could move, but none was added or lost. A structure didn't count if a molecule had come off, if two like added atoms had bonded, if one lay among the held atoms, or if it stood over 6 Å above the starting top. DFT calculated 20 of them and relaxed 11, with PET-MAD-S choosing the optimiser's steps. The lowest in this cell needn't be the real surface's form, nor one that it can reach.", "known_errors": "This kind's check against measurements passed for structures, and missed for energies and levels. In r²SCAN+rVV10, 25 bond lengths of adatoms on metals, Si and Ge were off by a mean 1.3% (0.03 Å), and the commonest site was right in all 30 layers, though for I on Ni(100) the lowest structure was a rebuilt one, and not the measured overlayer. It overbound H, O, Cl and I on metals by a mean 12% of the bond to the free atom (0.41 eV in 14 cases, against a mark of 8%), and by 28% in the four with a halogen. On those 14, rev-vdW-DF2 erred by 12% and RPBE by 5%. They take the lowest calculated coverage, which can be below the measured one. In r²SCAN+rVV10, eight changes of a work function, ionisation energy or electron affinity were off by a mean 38% (0.51 eV, against a mark of 25%), and 11 of 12 measured signs were right. The largest error was 87% (2.6 eV), for O on diamond, where the search found a rebuilt layer that the real surface needn't have. No binding energy was checked on a semiconductor. Against nine measured enthalpies of reactions among main-group gases, the bare electronic energies were off by a mean 2% (0.16 eV) in r²SCAN+rVV10, 8% in RPBE, 5% in rev-vdW-DF2 and 2% in HSE06. Against four of tungsten's fluorides, which also lack spin–orbit coupling, r²SCAN+rVV10 overbound by a mean 7% (0.9 eV). Removal energies haven't been checked against measurements, and aren't etch rates. They can jump by several eV between coverages, with how well the hole heals. Of about 1,600 whose remaining atoms another calculation also reached, a fifth were over 10% lower with the rest in its lowest known form. RPBE's removal energies can be far below the others'. In one test each on Si, TiN and HfO₂, relaxing the slabs in RPBE at its own volume raised them by 1, 5 and 19% (up to 0.65 eV), which closed under a fifth of that difference. A second search, twice as hard and from another seed, ended over 0.05 eV a cell above or below the first in 3 of 78 plain overlayers, and in 33 of 76 rebuilt layers. Those 33 differed by a median 3% of the mean reaction energy (0.04 eV), and four by over 10%. On the same structures and one k-point, VASP differed from our DFT code by a mean 0.7% in both 173 reaction energies (0.01 eV) and 100 removal energies (0.03 eV). Lower structures can still have been missed. A rebuilt layer's shift of levels depends on the structure that its search ended in, which all the methods share. In 76 such layers a second search moved it by a mean 22% (0.24 eV) in r²SCAN+rVV10, and by up to 2 eV, with a change of sign. It moved 78 plain overlayers' shifts by a mean 4%, and seven of those by 0.05 to 0.5 eV.", "lowest_structure_in_r²SCAN+rVV10": "Back bonds broken in the cell: 7. Added atoms that lie beneath a neighbour: 0. Atoms other than H, N, O, S and halogens that lie over 1.2 Å from the starting places that they best match: 2 Si (up to 4.4 Å). New bonds among the surface's own atoms: 3 Si–Si.", "reaction_energies_eV (negative is downhill)": [{"reaction": "1/2 I₂(g) → I(surface)", "mean_from_the_starting_surface": {"r²SCAN+rVV10": -1.96, "RPBE": -1.4, "rev-vdW-DF2": -1.82, "HSE06": -1.76}, "methods_on_its_sign": "they agree", "mean_from_6_to_8_in_the_cell": {"r²SCAN+rVV10": -1.73, "RPBE": -0.86, "rev-vdW-DF2": -1.69, "HSE06": -1.34}}, {"reaction": "I(g) → I(surface)", "mean_from_the_starting_surface": {"r²SCAN+rVV10": -3.0, "RPBE": -2.4, "rev-vdW-DF2": -2.93, "HSE06": -2.8}, "methods_on_its_sign": "they agree"}, {"reaction": "HI(g) → I(surface) + 1/2 H₂(g)", "mean_from_the_starting_surface": {"r²SCAN+rVV10": -1.91, "RPBE": -1.36, "rev-vdW-DF2": -1.81, "HSE06": -1.68}, "methods_on_its_sign": "they agree"}], "taking_off_an_atom": {"about": "The energy to take one atom of the surface into the gas, alone or with ligands from within 5 Å. PET-MAD-S ranked up to 12 unlike atoms that have enough within that reach, mostly with only their own and the nearest others, and DFT relaxed what the easiest of those left behind. That had no further search, so each value is an upper bound on its reaction's energy in this cell. A lone atom was taken from a modified site. Bonds and moves are net changes, since a like atom can drop into the hole. Only these products were tried.", "from_this_surface": [{"leaves_as": "SiI(g)", "its_unpaired_electrons_in_r²SCAN+rVV10": 1, "energy_eV": {"r²SCAN+rVV10": 3.88, "RPBE": 2.99, "rev-vdW-DF2": 3.8, "HSE06": 3.53}, "methods_on_the_sign": "they agree", "bonds_cut": {"Si–Si": 2, "Si–I": 1}, "net_bonds_gained_by_the_rest": {"Si–Si": 1}, "its_ligands": "It had none of its 1 ligand, and took 1 from other atoms.", "atoms_tried": 12, "largest_move_of_the_rest_Å": 0.71}, {"leaves_as": "SiI₂(g)", "its_unpaired_electrons_in_r²SCAN+rVV10": 0, "energy_eV": {"r²SCAN+rVV10": 3.72, "RPBE": 2.37, "rev-vdW-DF2": 3.6, "HSE06": 3.19}, "methods_on_the_sign": "they agree", "bonds_cut": {"Si–I": 2, "Si–Si": 2}, "net_bonds_gained_by_the_rest": {"Si–Si": 1}, "its_ligands": "It had none of its 2 ligands, and took 2 from other atoms.", "atoms_tried": 12, "largest_move_of_the_rest_Å": 0.69}, {"leaves_as": "SiI₄(g)", "its_unpaired_electrons_in_r²SCAN+rVV10": 0, "energy_eV": {"r²SCAN+rVV10": 6.69, "RPBE": 4.8, "rev-vdW-DF2": 6.68, "HSE06": 5.94}, "methods_on_the_sign": "they agree", "bonds_cut": {"Si–Si": 4, "Si–I": 4}, "net_bonds_gained_by_the_rest": {"Si–Si": 1}, "its_ligands": "It had none of its 4 ligands, and took 4 from other atoms.", "atoms_tried": 7, "largest_move_of_the_rest_Å": 0.93, "with_the_rest_in_its_lowest_known_form": {"about": "Another calculation reached a lower structure of the remaining atoms, by taking SiI₂ off the surface with added I (6 in the cell). Getting there from this one may take several hops, which weren't calculated.", "energy_eV": {"r²SCAN+rVV10": 5.1, "RPBE": 3.12, "rev-vdW-DF2": 5.4, "HSE06": 4.19}}}], "from_the_starting_surface": [{"leaves_as": "Si(g)", "its_unpaired_electrons_in_r²SCAN+rVV10": 2, "energy_eV": {"r²SCAN+rVV10": 5.23, "RPBE": 4.85, "rev-vdW-DF2": 5.2, "HSE06": 5.11}, "methods_on_the_sign": "they agree", "bonds_cut": {"Si–Si": 4}, "atoms_tried": 5, "largest_move_of_the_rest_Å": 0.53}]}, "the_modified_layer": {"about": "All in r²SCAN+rVV10, as means over each group. For the surface's own atoms, two numbers are the values before and after the modification. Bonds are judged by distance. A back bond joins two of the starting surface's atoms, other than H and terminal groups, and counts as broken once it's 25% longer or another atom has gone into it. ICOHP (more negative for a stronger covalent bond, and not a bond energy) and the bond order ICOBI come from our DFT code's own, still provisional projection, and compare only between bonds of the same elements. Bader's charges are left out where their basins are in doubt. Löwdin's depend on the projection, and show only trends.", "added_atoms": [{"atoms": "8 I, bonded to 1 Si", "height_over_those_Å": 2.4, "Bader_charge_e": -0.5, "Löwdin_charge_e": -0.04, "I–Si": {"length_Å": 2.486, "range_Å": [2.46, 2.54], "ICOHP_eV": -5.15, "ICOBI": 0.92}}], "lowest_and_highest_added_atom_over_the_starting_top_Å": [1.27, 2.68], "mean_distance_to_the_nearest_like_added_atom_Å": {"I": 4.18}, "the_surface's_atoms": [{"atoms": "8 Si, bonded to 1 I of the added atoms", "rise_Å": 0.05, "Bader_charge_e": [0.05, 0.39], "change_of_Löwdin_charge_e": 0.16, "back_bonds_an_atom": {"before": 3.8, "kept": 2.9, "broken": 0.9, "new": {"Si": 0.2}}, "kept_back_bonds": {"to": "Si", "length_Å": [2.399, 2.393], "ICOHP_eV": [-4.93, -5.08], "ICOBI": [0.875, 0.864]}}], "broken_back_bonds_in_the_cell": 7}, "levels_eV": {"about": "The edges are the highest filled and lowest empty levels on the mesh, from the vacuum over the top face. The whole slab's are often states of its untreated back, so the upper half's take only levels with a third or more of their weight above about the starting slab's middle, and can jump by 1 eV or more as a level crosses that share. They are a thin slab's, which may be surface states, and aren't the bulk's ionisation energy or electron affinity.", "edges": {"r²SCAN+rVV10": {"before": {"whole_slab": [-5.07, -4.35], "upper_half": [-5.07, -4.35]}, "after": {"whole_slab": [-5.4, -4.21], "upper_half": [-5.4, -4.21]}}, "HSE06": {"before": {"whole_slab": [-5.21, -4.15], "upper_half": [-5.21, -4.15]}, "after": {"whole_slab": [-5.67, -4.07], "upper_half": [-5.67, -4.07]}}}, "rise_of_the_vacuum_level_over_the_held_atoms'_potential": {"r²SCAN+rVV10": 0.23, "RPBE": 0.2, "rev-vdW-DF2": 0.23, "HSE06": 0.34}}, "other_structures": {"others_that_r²SCAN+rVV10_relaxed_to_within_0.01_to_0.2_eV_a_cell": 1}, "structure": {"about": "Relaxed in r²SCAN+rVV10, in Cartesian Å, and without its 60 deepest atoms.", "cell": [[13.315, 0.0, 0.0], [-6.657, 11.531, 0.0], [0.0, 0.0, 29.0]], "added": ["I -2.29 7.82 14.41", "I 0.06 3.78 14.29", "I 2.10 11.50 13.06", "I 5.63 5.81 13.06", "I 9.26 4.01 13.03", "I 1.89 7.44 13.02", "I 6.10 10.04 13.01", "I 4.82 1.64 13.00"], "others": ["Si 2.01 0.44 12.92", "Si 0.81 2.48 12.32", "Si -2.23 7.71 11.96", "Si -0.90 2.03 10.62", "Si 2.02 3.73 10.61", "Si 2.22 11.48 10.60", "Si 5.59 5.74 10.59", "Si 8.94 3.82 10.58", "Si 2.21 7.62 10.58", "Si 5.65 9.65 10.55", "Si 2.18 0.08 10.54", "Si 5.46 1.85 10.54", "Si -4.21 7.70 10.52", "Si -1.24 6.00 10.52", "Si -1.23 9.41 10.52", "Si 11.17 0.09 9.90", "Si 4.33 3.83 9.89", "Si 7.75 1.90 9.89", "Si 4.47 7.69 9.89", "Si 7.85 5.78 9.85", "Si 1.06 9.55 9.85", "Si -2.15 3.90 9.85", "Si 1.02 5.74 9.84", "Si -5.44 9.60 9.81", "Si -2.27 11.43 9.80", "Si 1.13 1.89 9.47", "Si -2.23 7.70 9.28"]}, "second_code": {"method": "r²SCAN+rVV10 single points on the same structures, in our DFT code and in VASP (600 eV), in eV. Both use one k-point, so they compare the codes and aren't converged values.", "1/2 I₂(g) → I(surface)": {"our DFT code": -1.96, "VASP": -1.96}, "taking off SiI₄(g)": {"our DFT code": 6.7, "VASP": 6.71}}, "run_times": ["r²SCAN+rVV10 relaxation of the starting surface in our DFT code, with other functionals' single points (87 atoms): 509 s on 16 vCPUs (AMD EPYC).", "r²SCAN+rVV10 relaxations of a gas in our DFT code, with other functionals' single points, 8 runs (1 to 5 atoms): 29 to 745 s each on 8 vCPUs (AMD EPYC).", "r²SCAN+rVV10 relaxations with the treatment undone, in our DFT code (87 atoms): 281 s on 16 vCPUs (AMD EPYC 9755).", "r²SCAN+rVV10 relaxations of the surfaces that products leave behind, in our DFT code, with other functionals' single points, 2 runs (86 to 90 atoms): 1,273 to 4,880 s each on 16 vCPUs (AMD EPYC).", "HSE06 single points in our DFT code, from r²SCAN+rVV10's states, 2 runs (87 to 95 atoms): 68 to 123 s each on one H100.", "basin hopping on the learned potentials PET-MAD-XS and PET-MAD-S (1.6), 4 runs (95 atoms): 977 to 1,862 s each on 16 vCPUs (AMD EPYC, Intel Xeon).", "relaxations with a learned potential, and not DFT, 4 runs (95 atoms): 1 to 15 s each on one shared H100.", "r²SCAN+rVV10 relaxations of a coverage's candidates in our DFT code, with other functionals' single points (95 atoms): 2,564 s on 16 vCPUs (AMD EPYC).", "a look for atoms to remove, on the learned potential PET-MAD-S (1.6): 46 s on 16 vCPUs (AMD EPYC 9755).", "single point with r²SCAN+rVV10 in our DFT code, 3 runs (87 to 95 atoms): 63 to 270 s each on 16 vCPUs (AMD EPYC, Intel Xeon 6975P-C)."]}